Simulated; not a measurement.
{"material": "anatase TiO₂ with 1 N for O and 1 F for O in 8 formula units, in the lowest arrangement found, stress-free", "wanted": "its permittivity, soft modes and gap, as a capacitor's dielectric", "series": ["anatase TiO₂ with n times 1 N for O and 1 F for O, in the lowest arrangement found, stress-free: the share changes", "anatase TiO₂ with 1 N for O in 8 formula units, made neutral, in the lowest arrangement found, stress-free: what makes it neutral changes"], "method": "Plane-wave PAW DFT in VASP 6.6.1 (a patched build, r10), at 0 K and without spin, in a neutral periodic cell, Ti₈O₁₄NF. It has a cutoff of 600 eV, mostly the GW potentials, a correction for Pulay stress, and 8 k-points, moved a quarter of a step off Γ. The learned potential PET-MAD relaxed all 9 distinct arrangements of the added and missing atoms. It then searched for distortions from 196 shaken starts, and PBEsol relaxed its lowest 3 minima and went on from the lowest. The arrangements had two searches, of which the second and longer favoured symmetric ones, and replaced the first only if PBEsol put it 3 meV per formula unit lower. Each functional relaxed the atoms and the lattice itself, and went on downhill wherever a vibration at Γ was unstable, alone or with a strain, whose stiffness was taken from the learned potential. So only distortions with this cell's period were tried. Force constants are by central differences: along all 69 directions in PBEsol, and along the soft and polar ones (15 in r²SCAN+rVV10 and 17 in the LDA) in the others, with PBEsol's between the rest. Optical permittivities and Born charges are by perturbation theory, which VASP doesn't have for meta-GGAs. So each permittivity that is labelled r²SCAN+rVV10 has that functional's structure and forces, but PBEsol's optical part and Born charges on that structure. For fields of 1 MV/cm, the atoms are relaxed at fixed strain under the field's forces on their zero-field Born charges, with the symmetry that the field leaves. Gaps are on a finer mesh through Γ. A hybrid's is for the r²SCAN+rVV10 structure, as PBEsol's gap there plus the hybrid's change from it on a coarse mesh. The dielectric-dependent hybrid is PBE0 with its share of exact exchange set to 1 over PBEsol's mean optical permittivity there.", "definitions": "Permittivities are relative and at fixed strain, for one domain with classical ions at 0 K, and have no part from moving walls, hopping defects or carriers. a, b and c are the conventional axes of the ideal anatase structure, as this cell deforms them. Where it shears them, values along a, b and c are along the three perpendicular directions that lie nearest to them. A mean is a third of the trace. A numerical range is for every force constant being 0.1 eV/Å² stiffer or softer, and a permittivity is given as over a value where a direction that carries a dipole is too flat to resolve. The permittivity between two fields is the change in electric displacement over the change in field, each applied to the relaxed cell. An axis's soft mode is the lowest transverse vibration that gives at least a tenth of the ions' permittivity along it, or else the one that gives most. Where several give about a tenth, a slight change in the forces can change which that is. A negative frequency is an imaginary one. A polar distortion is one that allows a polarisation which the ions on their ideal sites wouldn't, and may be only a dopant's off-centring. Shifts are from the nearest ideal sites, less the anions' mean shift. Their polarisation has no part from the electrons, and includes that of the atoms that move around a dopant or vacancy, which isn't ferroelectricity. Space groups hold within 0.012 Å, and coordinations are Hoppe's effective ones. A cell's framework is the bonds of the cations on Ti's sites, up to 1.3 times each one's mean length. The cell counts as its phase while it keeps most of the ideal framework's bonds, gains few others, and keeps roughly its shape, so it may be tilted, distorted, or rebuilt around a dopant.", "known_errors": ["Against measurements, where the first method is judged by marks that were set beforehand. In these checks alone, a cell with any polar distortion counts as having a 1/ε of 0, since none of the measured crystals is ferroelectric.", "1/ε of rutile, anatase, SnO₂ and GeO₂ at room temperature, in r²SCAN+rVV10, PBEsol and the LDA: 7 values are off by a mean 27%, 31% and 21%, or with signs −23%, −31% and −19% (mark 20%). That misses.", "1/ε of rutile, titanates and BaZrO₃ under 50 K, in r²SCAN+rVV10, PBEsol and the LDA: 6 values are off by a mean 32%, 49% and 31%, or with signs −27%, −49% and −2.7% (mark 20%). That misses.", "1/ε between undoped oxides or their axes, in r²SCAN+rVV10, PBEsol and the LDA: 20 changes are off by 23%, 24% and 26% of their mean size (mark 50%); the sign is right in 20, 20 and 20 of 20 (mark 80%). That passes. Scored again afterwards, with each polar cell's own permittivity: 20 changes are off by 24%, 26% and 26% of their mean size; the sign is right in 20, 19 and 20 of 20.", "1/ε with doping or alloying, in rutile, perovskites and MgO, where Al in rutile has only a sign, in r²SCAN+rVV10, PBEsol and the LDA: 7 changes are off by 132%, 122% and 136% of their mean size (mark 50%); the sign is right in 8, 5 and 7 of 10 (mark 80%). That misses. Scored again afterwards, with each polar cell's own permittivity: 7 changes are off by 62%, 72% and 63% of their mean size; the sign is right in 8, 6 and 7 of 10.", "SrTiO₃'s permittivity between ±1 MV/cm at room temperature, from a fit that is probably extrapolated, and which of two directions in rutile a field lowers more, in r²SCAN+rVV10, PBEsol and the LDA: 1 value is off by 39%, 54% and 17%, or with signs 39%, 54% and 17% (mark 30%); the sign is right in 1, 1 and 1 of 1 (mark 100%). That misses.", "Undoped oxides' soft modes at room temperature, in r²SCAN+rVV10, PBEsol and the LDA: 11 values are off by a mean 17%, 27% and 15%, or with signs −14%, −27% and −9% (mark 15%). That misses.", "Undoped oxides' lattice constants at room temperature, in r²SCAN+rVV10, PBEsol and the LDA: 12 values are off by a mean 0.2%, 0.3% and 1.2%, or with signs −0.2%, −0.3% and −1.2% (mark 0.5%). That passes.", "Undoped oxides' optical permittivity, which for the first method is PBEsol's on its structure, in r²SCAN+rVV10, PBEsol and the LDA: 7 values are off by a mean 15%, 16% and 15%, or with signs 15%, 16% and 15% (mark 10%). That misses.", "Undoped oxides' gaps, mostly optical ones, in HSE06, the dielectric-dependent hybrid, r²SCAN+rVV10, PBEsol and the LDA: 18 values are off by a mean 8%, 6%, 29%, 42% and 40%, or with signs −2.6%, 3.0%, −29%, −42% and −40% (mark 10%); 11 changes are off by 38%, 20%, 38%, 48% and 43% of their mean size (mark 50%); the sign is right in 10, 11, 10, 9 and 10 of 11 (mark 80%). That passes.", "A ferroelectric cell's permittivity is that of one frozen domain. So a dopant or strain that makes it more polar can lower it here, and yet raise it at room temperature, by bringing the Curie point nearer. No such permittivity has a check against measurements.", "A finer k-mesh moved a soft mode's force constant by up to 0.1 eV/Å² in rutile, anatase and SrTiO₃, which is about 3% of a permittivity of 100, and 30% of one of 1,000. Equivalent axes can differ by as much. Four cases were repeated whole on finer meshes, which moved their gaps by under 1%.", "In the first 63 repeats in Quantum ESPRESSO, with other potentials, PBEsol's 1/ε differed by a median 3%. Soft crystals differed more: KTaO₃'s permittivity was about 330 here and 2,500 there, and BaO's 109 and 75.", "A doped cell is one arrangement, and not an average over them. So the arrangement, and the cell's shape, can decide the sign of a change, and of a trend with the share.", "The learned potential slightly favours polar forms. Of the first 135 cells that were searched again from another seed, two ended lower, by 1 and 4 meV per formula unit. "], "static_permittivity_along_a_b_c": {"r²SCAN+rVV10": [60.6, 52.6, 26.2], "PBEsol": [69.8, 58.1, 27.6], "LDA": [54.7, 48.7, 25.7]}, "mean_static_permittivity": {"r²SCAN+rVV10": 46.5, "PBEsol": 51.8, "LDA": 43.0}, "optical_permittivity_along_a_b_c": {"PBEsol on the r²SCAN+rVV10 structure": [6.86, 6.78, 6.31], "PBEsol": [6.85, 6.77, 6.31], "LDA": [6.92, 6.82, 6.33]}, "along a (the most polarisable axis in PBEsol)": {"static_permittivity's_numerical_range": {"r²SCAN+rVV10": [59.4, 62.0], "PBEsol": [68.0, 71.8], "LDA": [53.7, 55.8]}, "permittivity_between_fields_of_±1_MV_per_cm": {"r²SCAN+rVV10": 60.1, "PBEsol": 68.0, "LDA": 54.2}, "polarisation_gained_in_each_field_uC_per_cm2": {"r²SCAN+rVV10": [5.23, 5.23], "PBEsol": [5.93, 5.93], "LDA": [4.71, 4.71]}, "energy_stored_in_each_field_J_per_cm3": {"r²SCAN+rVV10": [2.6, 2.6], "PBEsol": [2.91, 2.91], "LDA": [2.35, 2.35]}}, "soft_mode_along_a_b_c_per_cm": {"r²SCAN+rVV10": [145, 262, 291], "PBEsol": [132, 249, 280], "LDA": [169, 258, 337]}, "its_share_of_the_ions'_permittivity": {"r²SCAN+rVV10": [0.16, 0.59, 0.11], "PBEsol": [0.17, 0.55, 0.12], "LDA": [0.23, 0.44, 0.37]}, "the_cell's_lowest_and_highest_optical_vibration_per_cm": {"PBEsol": [66, 936]}, "gap_eV": {"r²SCAN+rVV10": 1.85, "PBEsol": 1.51, "LDA": 1.45, "HSE06": 2.81, "dielectric-dependent hybrid": 2.72}, "dielectric-dependent_hybrid's_share_of_exact_exchange": 0.15, "space_group": {"r²SCAN+rVV10": "Cmm2, whose arrangement is itself polar", "PBEsol": "Cmm2, whose arrangement is itself polar", "LDA": "Cmm2, whose arrangement is itself polar"}, "a_b_c_A": {"r²SCAN+rVV10": [3.809, 3.78, 9.53], "PBEsol": [3.806, 3.775, 9.543], "LDA": [3.776, 3.748, 9.451]}, "angles_deg": {"r²SCAN+rVV10": [90.0, 90.0, 90.0], "PBEsol": [90.0, 90.0, 90.0], "LDA": [90.0, 90.0, 90.0]}, "volume_per_formula_unit_A3": {"r²SCAN+rVV10": 34.3, "PBEsol": 34.29, "LDA": 33.44}, "mean_polar_shift_of_Ti_along_a_b_c_A": {"r²SCAN+rVV10": [0.0, 0.0, 0.022], "PBEsol": [0.0, 0.0, 0.023], "LDA": [0.0, 0.0, 0.021]}, "polarisation_of_the_ions'_shifts_by_formal_charges_uC_per_cm2": {"r²SCAN+rVV10": 3.7, "PBEsol": 3.9, "LDA": 3.8}, "what_explains_them_in_r²SCAN+rVV10": {"by_element": {"Ti": {"mean_bond_A": 1.946, "shortest_bond_A": 1.826, "coordination": 5.8, "largest_shift_A": 0.13, "mean_PBEsol_born_charge_along_a_b_c_e": [6.22, 6.41, 5.61]}, "O": {"largest_shift_A": 0.06, "mean_PBEsol_born_charge_along_a_b_c_e": [-2.88, -3.54, -2.84]}, "N": {"largest_shift_A": 0.0, "mean_PBEsol_born_charge_along_a_b_c_e": [-6.29, -0.97, -3.65]}, "F": {"largest_shift_A": 0.06, "mean_PBEsol_born_charge_along_a_b_c_e": [-3.17, -0.75, -1.42]}}, "framework's_bonds": {"ideal": 48, "lost": 0, "new": 0}, "valence_edge": {"over_the_mean_potential_at_the_oxygen_cores_eV": 123.0, "elements'_shares": {"O": 0.5, "N": 0.4, "Ti": 0.1}}, "conduction_edge": {"over_the_mean_potential_at_the_oxygen_cores_eV": 124.85, "elements'_shares": {"Ti": 0.98}}}, "changes": {"from": "anatase TiO₂, stress-free", "1000 over the mean static permittivity": {"r²SCAN+rVV10": 0.5, "PBEsol": 0.0, "LDA": 0.8, "methods_agree_on_the_sign": "too close to tell"}, "the permittivity between fields of ±1 MV/cm along the most polarisable axis": {"r²SCAN+rVV10": 2.8, "PBEsol": 5.4, "LDA": 1.1, "methods_agree_on_the_sign": "too close to tell"}, "the gap, in eV": {"r²SCAN+rVV10": -0.7, "PBEsol": -0.63, "LDA": -0.66, "HSE06": -0.88, "dielectric-dependent hybrid": -0.78, "methods_agree_on_the_sign": "yes"}}, "r²SCAN+rVV10_structure": {"cell_A": [[3.809, 3.78, 0.0], [3.809, -3.78, 0.0], [0.0, 0.0, -9.53]], "fractional_positions": {"Ti": "0.0000 0.5000 0.5000; 0.5000 0.0000 0.5000; 0.2336 0.2336 0.2513; 0.0000 0.0000 0.0051; 0.2442 0.7558 0.7466; 0.7558 0.2442 0.7466; 0.7664 0.7664 0.2513; 0.5000 0.5000 0.9869", "O": "0.0000 0.5000 0.2934; 0.0000 0.5000 0.7084; 0.0000 0.0000 0.7871; 0.5000 0.0000 0.2934; 0.2573 0.2573 0.0447; 0.2500 0.2500 0.4608; 0.5000 0.0000 0.7084; 0.2499 0.7501 0.5416; 0.2481 0.7519 0.9564; 0.5000 0.5000 0.7910; 0.7501 0.2499 0.5416; 0.7427 0.7427 0.0447; 0.7500 0.7500 0.4608; 0.7519 0.2481 0.9564", "N": "0.0000 0.0000 0.2085", "F": "0.5000 0.5000 0.2149"}}, "run_times": ["a search with the learned potential PET-MAD (24 atoms): 83 s on 16 vCPUs (Intel Xeon).", "a search with the learned potential PET-MAD (24 atoms): 114 s on 32 vCPUs (AMD EPYC).", "PBEsol relaxation in VASP, 4 runs (24 atoms): 75 to 353 s each on 16 vCPUs (AMD EPYC, Intel Xeon).", "PBEsol forces on displaced atoms in VASP, 2 runs (24 atoms): 1,134 to 1,668 s each on 16 vCPUs (AMD EPYC, Intel Xeon).", "r²SCAN+rVV10 relaxation in VASP (24 atoms): 720 s on 16 vCPUs (Intel Xeon).", "PBEsol permittivity and Born charges by perturbation theory in VASP, 2 runs (24 atoms): 623 to 843 s each on 16 vCPUs (AMD EPYC, Intel Xeon).", "r²SCAN+rVV10 forces on displaced atoms in VASP, 2 runs (24 atoms): 1,269 to 1,896 s each on 16 vCPUs (Intel Xeon).", "r²SCAN+rVV10 relaxation under constant forces in VASP (24 atoms): 931 s on 16 vCPUs (AMD EPYC).", "r²SCAN+rVV10 levels on a fine mesh in VASP (24 atoms): 574 s on 16 vCPUs (AMD EPYC).", "PBEsol relaxation under constant forces in VASP (24 atoms): 231 s on 16 vCPUs (AMD EPYC).", "PBEsol levels on a fine mesh in VASP, 2 runs (24 atoms): 203 to 267 s each on 16 vCPUs (AMD EPYC, Intel Xeon).", "LDA relaxation in VASP (24 atoms): 166 s on 16 vCPUs (Intel Xeon).", "LDA forces on displaced atoms in VASP, 2 runs (24 atoms): 124 to 542 s each on 16 vCPUs (AMD EPYC).", "LDA permittivity and Born charges by perturbation theory in VASP (24 atoms): 541 s on 16 vCPUs (AMD EPYC).", "LDA relaxation under constant forces in VASP (24 atoms): 88 s on 16 vCPUs (Intel Xeon).", "LDA levels on a fine mesh in VASP (24 atoms): 176 s on 16 vCPUs (Intel Xeon).", "HSE06 single point in VASP (24 atoms): 527 s on 32 vCPUs (Intel Xeon).", "dielectric-dependent hybrid single point in VASP (24 atoms): 626 s on 32 vCPUs (AMD EPYC)."]}